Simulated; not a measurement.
{"formula": "PuPt5", "space_group": "P6/mmm", "property": "altermagnetism and spin splitting", "method": {"name": "r²SCAN", "program": "dft", "known_error": "Its classing of a given order agreed with a second analysis for all 137 antiferromagnets in our tests, so it is as sure as the calculated order and structure."}, "notes": ["The values leave out spin–orbit coupling.", "The remaining notes are on the crystal's structure and ground state.", "A partly filled 5f shell has several states in r²SCAN, and a calculation can end in one that is up to 0.1 eV per atom above the lowest, with another gap and another ranking of the magnetic orders. In our tests, r²SCAN's volumes for metals with moments on plutonium ran from 6% too small to 10% too large.", "The moments on plutonium are the spins alone, without the orbital moment, which opposes the spin and is usually as large or larger. The real moments on plutonium, and their order, may be quite different, and in many such metals they vanish. With five 5f electrons plutonium's real moment is about 1 μB at most, and with six it is zero, so a larger spin here doesn't mean a larger real moment.", "DFT can miss strong correlation in the 5f bands of plutonium, so the real states at the Fermi level may be quite different.", "r²SCAN can give a metal moments that are too large, or that the real one lacks, and can choose the wrong order."], "caution": "The crystal's structure or ground state is in some doubt; see the notes after the results.", "values": {"is_altermagnet": false, "largest_spin_moment_within_a_sphere_μB": 4.85}, "structure": {"cell": {"a": 5.359, "c": 4.41}, "sites": [["Pu", "1a", 0, 0, 0], ["Pt", "2c", "1/3", "2/3", 0], ["Pt", "3g", 0.5, 0, 0.5]], "relaxed_in": "r²SCAN", "starting_structure": "a calculated one from the Materials Project"}, "ground_state": {"method": "r²SCAN", "program": "dft", "energy_above_hull_meV_per_atom": 0, "magnetic_order": "antiferromagnetic"}, "notes_on_the_results": {"notes": ["In the calculated order, spins are opposed in all of the Pu–Pu pairs at 4.41 Å and in 2/3 at 5.36 Å. The real crystal's pattern can be another.", "It isn't an altermagnet, since a translation takes one spin's atoms to the other's, which makes the two spins' bands the same at every k-point. None of the orders that were searched is one.", "The remaining notes are on the crystal's structure and ground state.", "In its magnetic order, a distortion strains the crystal by up to 0.3% and shifts atoms by up to 0.01 Å, which is averaged out in the structure that is given.", "Spin–orbit coupling takes the ground state's density of states at the Fermi level from 0.87 to 1.20 per eV per atom. So large a change may come from a sharp peak, and is then unreliable."]}}